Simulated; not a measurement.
{"formula": "Sc2Pd9Sb", "space_group": "P4/mmm", "property": "plasma frequency and Fermi velocity", "method": {"name": "r²SCAN", "program": "The DFT code and BoltzTraP2 26.3.1", "known_error": "In our tests on 28 metals, its plasma frequencies missed the measured ones by 13% in the median and were mostly too high, most of all in the magnets Fe and FeSn, at 1.7 and 2.6 times the measured."}, "notes": ["BoltzTraP2 interpolated the bands from 702 irreducible k-points. The sums over the Fermi surface are at 300 K, without spin–orbit coupling. The plasma frequency is Drude's, unscreened. All electrons are taken to have one mean free path λ, which isn't calculated. Correlations that make electrons heavier are left out."], "values": {"plasma_frequency_eV": 2.78, "rms_fermi_velocity_1e5_m_per_s": 5.16, "resistivity_times_mean_free_path_1e-16_ohm_m2": 36.1, "lowest_plasma_frequency_eV": 2.11, "highest_plasma_frequency_eV": 3.06, "resistivity_times_mean_free_path_along_best_axis_1e-16_ohm_m2": 31.3, "resistivity_times_mean_free_path_along_worst_axis_1e-16_ohm_m2": 51.8}, "structure": {"cell": {"a": 3.99, "c": 11.944}, "sites": [["Sc", "2g", 0, 0, 0.3378], ["Pd", "1c", 0.5, 0.5, 0], ["Pd", "2e", 0, 0.5, 0.5], ["Pd", "2h", 0.5, 0.5, 0.3322], ["Pd", "4i", 0, 0.5, 0.1675], ["Sb", "1a", 0, 0, 0]], "relaxed_in": "r²SCAN", "starting_structure": "a calculated one from the Alexandria database"}, "ground_state": {"method": "r²SCAN", "program": "dft", "energy_above_hull_meV_per_atom": 3, "magnetic_order": "none"}, "notes_on_the_results": {"notes": ["The plasma frequency is 3.06 eV in the ab plane and 2.11 along c, with a root mean square of 2.78. On their own k-mesh, these sums have 0.18 states per eV and atom at the Fermi level.", "The resistivity times λ is 31.3 × 10⁻¹⁶ Ω m² in the ab plane and 51.8 along c, with a harmonic mean of 36.1."]}, "run_times": {"this_property": ["r²SCAN single point with band energies (12 atoms, 256 k-points, bands at 50 k-points): 20 s on 4 vCPUs (AMD EPYC).", "r²SCAN single point with band energies, 6 runs (12 atoms, 256 k-points): from 13 s (bands at 126 k-points) to 29 s (bands at 320 k-points) on 16 vCPUs (AMD EPYC), summing to 2.3 min.", "BoltzTraP2, band interpolation and Boltzmann transport, 4 runs (12 atoms, 8 bands): from 4 s (50 irreducible k-points) to 7 s (702 irreducible k-points) on 4 vCPUs (AMD EPYC), summing to 22 s.", "Together these used 39 vCPU-minutes."]}}